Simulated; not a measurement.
{"formula": "Ag2ZnSnCl6", "space_group": "R3", "property": "electric field gradients and quadrupole couplings", "method": {"name": "r²SCAN", "program": "dft", "known_error": "In our tests on 74 crystals, 83 quadrupole couplings of various elements lay typically 10% from the measured ones, and within 25% four times in five, though small ones can be far off."}, "notes": ["The gradients are for atoms at rest. Vzz is the tensor's principal value of largest size. A coupling is the size of eQVzz/h, for the isotope's tabulated quadrupole moment Q (Stone, IAEA, INDC(NDS)-0833, 2021). A site's number counts its element's sites in the structure's order.", "Spin–orbit coupling is left out, which can move the gradients at and beside Sn. In our tests it moved some heavy elements' by next to nothing, and Bi's in Bi₂Se₃ by over half.", "The remaining notes are on the crystal's structure and ground state.", "r²SCAN puts Cu's and Ag's filled d levels too high, so such a compound's gap is typically 1 to 2 eV too narrow, and can close."], "caution": "Some of these results are doubtful; see the notes after them.", "structure": {"cell": {"a": 6.77, "c": 18.294}, "sites": [["Ag", "3a", 0, 0, 0], ["Ag", "3a", 0, 0, 0.4845], ["Zn", "3a", 0, 0, 0.6924], ["Sn", "3a", 0, 0, 0.1976], ["Cl", "9b", 0.0196, 0.37, 0.4281], ["Cl", "9b", 0.0432, 0.6693, 0.2718]], "relaxed_in": "r²SCAN", "starting_structure": "a calculated one from the Alexandria database"}, "values": {"sites": {"Ag1": {"Vzz_1e21_V_per_m2": 3.39, "asymmetry": 0.0}, "Ag2": {"Vzz_1e21_V_per_m2": 1.84, "asymmetry": 0.0}, "Zn": {"Vzz_1e21_V_per_m2": 0.35, "asymmetry": 0.0, "isotope": "67Zn", "quadrupole_coupling_size_MHz": 1.03, "highest_NQR_line_MHz": 0.309}, "Sn": {"Vzz_1e21_V_per_m2": 0.68, "asymmetry": 0.0}, "Cl1": {"Vzz_1e21_V_per_m2": 8.67, "asymmetry": 0.85, "Vzz_axis": "towards a neighbouring Zn", "isotope": "35Cl", "quadrupole_coupling_size_MHz": 17.1, "highest_NQR_line_MHz": 9.54}, "Cl2": {"Vzz_1e21_V_per_m2": 7.13, "asymmetry": 0.95, "Vzz_axis": "at 28° to its shortest bond (to Zn)", "isotope": "35Cl", "quadrupole_coupling_size_MHz": 14.1, "highest_NQR_line_MHz": 8.03}}}, "ground_state": {"method": "r²SCAN", "program": "dft", "energy_above_hull_meV_per_atom": 53, "magnetic_order": "none"}, "notes_on_the_results": {"notes": ["By Löwdin's projections, Cl1's p orbital along the axis of Vzz holds 1.79 electrons, and the two across it 1.90 each on average; Cl2's p orbital along the axis of Vzz holds 1.76 electrons, and the two across it 1.90 each on average. These counts move charge from anions to cations, so they compare only between sites with like neighbours, and to about 0.03 electron. In our tests an imbalance of under 0.2 electron followed the gradient poorly.", "Where the asymmetry is near 1, Vzz's sign and axis say little."]}, "run_times": {"this_property": ["r²SCAN single point with electric field gradients (10 atoms, 196 k-points): 21 s on 4 vCPUs (Intel Xeon).", "r²SCAN single point (10 atoms, 196 k-points): 30 s on 4 vCPUs (Intel Xeon).", "Together these used 3.4 vCPU-minutes."]}}